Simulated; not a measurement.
{"formula": "Fe5Rh2Pd2", "space_group": "C2/m", "property": "relaxed structure and formation energy", "method": {"name": "r²SCAN", "program": "dft", "known_error": "On magnetic metals in our tests, it missed measured formation enthalpies by 0.08 eV per atom and volumes by 2% on average. Its competing phases and elements may have used any of our builds. Put on one zero, their energies agreed within 0.13 meV per atom in nine of ten, but about one magnetic run in fifty ended in another state."}, "notes": ["A learned potential took the relaxation's first steps, and DFT finished it. No distortion of lower symmetry was looked for, except any that an order of spins or orbitals brings, so the crystal may be unstable against one.", "The hull is built from a list of measured and predicted phases of these elements, in the same method. Most of those were relaxed by a learned potential and then loosely by DFT, which in a few left the potential's cell as it was.", "In our tests the cohesive energies of 22 transition metals missed by 0.4 eV per atom on average, and a compound carries its elements' errors in proportion.", "The states at the Fermi level are averaged over about 0.1 eV.", "A label such as Fe1 counts that element's sites, in the structure's order.", "The formation energy is relative to ferromagnetic bcc Fe, fcc Rh and fcc Pd (ferromagnetic in r²SCAN, unlike the real metal; the moments lower that metal by about 10 meV per Pd atom).", "Our list of phases has no other structure of this formula, so none was compared.", "r²SCAN puts the magnetic metals Cr, Fe and Co too low in energy beside many of their compounds, so one that has been made can seem unstable, most of all where that element is among its competing phases. In our tests, the formation energies of CoSb, Co₂P, Zr₂Co, HfCo₂, FeGe, FeSi and Cr₃Si lay about 0.1 to 0.2 eV per atom above measured ones, but those of Pt's alloys with Cr or Fe (CrPt₃, FePt, FePt₃ and Fe₃Pt) lay about as far below.", "The calculation leaves out spin–orbit coupling, which is strong on Rh, and can change or remove the moments, and with them the order and any gap.", "r²SCAN can give a metal moments that are too large, or that the real one lacks, and can choose the wrong order."], "values": {"formation_energy_eV_per_atom": -0.048, "energy_above_hull_meV_per_atom": 136, "cohesive_energy_eV_per_atom": 4.76, "band_gap_eV": 0.0, "states_at_fermi_level_per_eV_per_atom": 0.71, "unenhanced_sommerfeld_coefficient_mJ_per_K2_per_mol_of_atoms": 1.68, "density_g_per_cm3": 9.62, "volume_Å3_per_atom": 13.39, "magnetic_order": "ferromagnetic", "kind_of_order_is_decided_in_this_method": true, "net_moment_μB_per_formula_unit": 17.69, "dimensions_of_bonding": 3, "is_polar": false, "nearest_neighbours_Å": {"Fe–Fe": 2.49, "Fe–Rh": 2.5, "Fe–Pd": 2.53}, "neighbours": {"Fe1": "10 Fe (4 at 2.49, 2 at 2.65 and 4 at 2.94 Å) and 2 Pd at 2.53 Å", "Fe2": "6 Rh (3 at 2.50 to 2.51 and 3 at 2.86 to 2.97 Å), 4 Fe (2 at 2.53 and 2 at 2.65 Å) and 1 Pd at 2.61 Å", "Fe3": "8 Fe at 2.49 to 2.94 Å, 4 Pd (2 at 2.57 and 2 at 2.90 Å) and 1 Rh at 2.73 Å", "Rh": "7 Fe at 2.50 to 2.97 Å, 2 Rh at 2.65 Å and 4 Pd (2 at 2.83 and 2 at 2.84 Å)", "Pd": "6 Fe at 2.53 to 2.90 Å, 2 Pd at 2.65 Å and 4 Rh (2 at 2.83 and 2 at 2.84 Å)"}, "lowest_mixture_of_other_formulas": [{"formula": "Fe5Rh3", "space_group": "Cmmm", "share_of_atoms": 0.444, "formation_energy_eV_per_atom": -0.212, "structure_is_from": "Alexandria"}, {"formula": "FePd2", "space_group": "I4/mmm", "share_of_atoms": 0.333, "formation_energy_eV_per_atom": -0.161, "structure_is_from": "Alexandria"}, {"formula": "Fe3Rh", "space_group": "P4/mmm", "share_of_atoms": 0.222, "formation_energy_eV_per_atom": -0.165, "structure_is_from": "Alexandria"}], "energy_above_that_mixture_meV_per_atom": 136}, "structure": {"cell": {"a": 22.688, "b": 4.056, "c": 2.647, "beta": 98.5}, "sites": [["Fe", "2a", 0, 0, 0], ["Fe", "4i", 0.222, 0, 1.1242], ["Fe", "4i", 0.4482, 0, 0.6082], ["Rh", "4i", 0.3273, 0, 0.5781], ["Pd", "4i", 0.1069, 0, 0.8351]], "relaxed_in": "r²SCAN", "before_relaxation": {"source": "a calculated one from the Alexandria database", "space_group": "C2/m", "cell": {"a": 22.916, "b": 3.99, "c": 2.65, "beta": 96.61}, "sites": [["Fe", "2a", 0, 0, 0], ["Fe", "4i", 0.2206, 0, 0.988], ["Fe", "4i", 0.4478, 0, 0.6297], ["Rh", "4i", 0.3245, 0, 0.5698], ["Pd", "4i", 0.1073, 0, 0.8542]]}}, "run_times": {"relaxation_and_ground_state": ["The learned potential PET-OMat, first guess at the structure, which DFT may not use (9 atoms): 10 s on 4 vCPUs (AMD EPYC).", "r²SCAN single point, 2 runs (9 atoms): 8 s (280 k-points, light settings) and 9 s (81 k-points, spin-polarised) on 4 vCPUs (AMD EPYC).", "r²SCAN single point, 35 runs (spin-polarised): from 6 s (9 atoms, 280 k-points, light settings) to 61 s (18 atoms, 140 k-points, light settings) on 16 vCPUs, summing to 9.6 min.", "r²SCAN relaxation, 8 runs (spin-polarised): from 18 s (18 atoms, 160 k-points, 3 steps) to 79 s (18 atoms, 189 k-points, 11 steps) on 16 vCPUs (AMD EPYC), summing to 4.9 min.", "r²SCAN single point (18 atoms, 140 k-points, spin-polarised, light settings): 18 s on 16 vCPUs (AMD EPYC).", "r²SCAN single point with band energies, 2 runs (9 atoms, 800 k-points, spin-polarised): 30 s (bands at 250 k-points) and 35 s (bands at 251 k-points) on 16 vCPUs (AMD EPYC).", "Together these used 4.3 vCPU-hours."]}}